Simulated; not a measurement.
{"material": "amorphous SiO₂/largely crystalline HfO₂ with an oxide layer of 50% B and 50% Ca", "family": "dipole layers between amorphous silica and largely crystalline hafnia", "design": {"dopant": "Ca", "codopant": "B", "share": 50}, "added_cations_1e14_per_cm2": {"B": 3.63, "Ca": 3.63}, "method": "Learned potentials made this structure. NEP89 quenched the two films, and PET-MAD relaxed them, and then, with every mass set to 25 u, melted the middle of the stack at 5000 K, held it at 3200 K for 4.5 ps, cooled it to 1400 K in 9 ps and then to 100 K, and relaxed it. r²SCAN at 500 eV (PAW, Γ point, dipole correction) then relaxed it for up to 12 steps, towards 0.12 eV/Å. Atoms tagged 0 stayed where the potentials put them, and those tagged 2 moved as one body. The undoped stacks' and crystalline oxides' values were calculated beforehand in the DFT code, with the same PAW files. A threshold shift is the vacuum step of a blank, which is the same stack with a layer of HfO₂, less this stack's.", "check_against_measurements": "This method missed its check: for six elements, differences between mean shifts were 0.32 V off, where 0.25 was allowed and predicting no change gives 0.44. That supports a large change's direction, and not its size. The other quantities are unchecked. No measured shift was compared for B. No measured shift was compared for Ca.", "limits": "There is no silicon channel, gate metal or fixed charge, and the layer was put at the interface by hand. The potentials have no explicit long-range electrostatics. PET-MAD's energies favour large dipoles more than r²SCAN's do, so it probably exaggerates differences between layers. The slab's free faces can set its gap. The melt's height is fixed by an assumed volume for each oxide, which the added thickness mostly repeats.", "note": "This is one small glass. Its step scatters from glass to glass by 0.6 to 1.2 V, depending on the layer, so only the mean of many is a prediction. A state's shares are as the DFT code divides it among the atoms, and another division would give other shares.", "zero_of_the_shifts": "The blank only adds HfO₂ to HfO₂, which should shift nothing, yet its vacuum step lies 0.26 ± 0.05 V from that of the stack with no layer, for an unknown cause. So the zero of these shifts is unsure by about that much, and those from the blank were mostly more negative than the measured ones.", "threshold_shift_of_all_cells_V": {"mean": -0.657, "standard_error": 0.076, "cells": 128, "mean_from_the_stack_with_no_layer": -0.392}, "r2SCAN": {"vacuum_step_hafnia_less_silica_eV": 0.217, "slab_gap_eV": 3.786, "highest_filled_state_shares": {"Si": 0.0, "O": 0.94, "Hf": 0.04, "Ca": 0.02, "B": 0.0}, "lowest_empty_state_shares": {"Si": 0.25, "O": 0.72, "Hf": 0.0, "Ca": 0.03, "B": 0.0}, "threshold_shift_V": -1.697, "largest_force_left_eV_per_angstrom": 0.097, "dopants": {"B": {"effective_coordination_number": 2.95, "oxygen_bond_angstrom": 1.37, "share_of_its_oxygens_on_Si": 0.27, "share_of_its_oxygens_on_Hf": 0.64}, "Ca": {"effective_coordination_number": 4.11, "oxygen_bond_angstrom": 2.302, "share_of_its_oxygens_on_Si": 0.43, "share_of_its_oxygens_on_Hf": 0.57}}, "Si_O_Si_bridges": 45, "oxygens_on_one_Si": 6, "O_O_bonds": 0}, "structure_from_the_learned_potentials": {"cell_angstrom": [10.5, 10.5, 29.0], "elements": "Si O Si O O O O O O Si O O Si O O O Si O O O Si O O O Si O O O O O Si O Si Si Si Si Si Si O O O O O Si Si O O O Si O O Si O Si Si O O Si O Si O O O O Si O O O O O Si O O Hf O O O O O O O O Hf Hf O Hf O O Hf O O O O O O O O O Hf Hf Hf Hf Hf Hf Hf O Hf O O O O O Hf Hf Hf Hf O O O Hf O O O Hf O O O Hf O O O O O Hf Hf O O O O Hf O Hf O O O Ca Ca Ca Ca O O O O B O B B O O O O B", "tags": "001010011000010001111111000001010000111000110110110101100110010001101110211221221112112121212112221212111221111211212211222211222212122112121221111111111111111111", "positions_angstrom": [[4.132, 8.754, 6.087], [2.688, 8.373, 5.385], [0.008, 8.502, 13.022], [7.721, 10.191, 6.448], [6.919, 6.803, 14.6], [3.812, 10.216, 6.695], [1.936, 1.716, 6.205], [4.257, 3.075, 10.437], [3.915, 8.968, 12.394], [5.612, 3.394, 6.799], [0.353, 2.418, 8.295], [10.269, 0.332, 6.801], [8.254, 7.881, 8.622], [9.649, 3.058, 10.441], [8.756, 3.938, 8.057], [3.432, 5.638, 8.505], [9.342, 2.672, 8.889], [1.775, 2.57, 10.528], [2.982, 6.352, 12.094], [6.774, 2.3, 10.632], [3.97, 7.614, 11.556], [6.272, 4.879, 10.558], [8.216, 1.196, 12.525], [1.393, 6.173, 10.011], [0.407, 1.832, 6.757], [3.043, 1.366, 8.475], [9.001, 9.326, 8.605], [4.945, 4.82, 6.376], [0.233, 7.231, 5.706], [0.422, 7.216, 12.123], [9.237, 6.753, 6.145], [3.456, 7.854, 10.035], [8.638, 3.799, 6.43], [2.546, 6.866, 9.13], [3.883, 5.871, 6.95], [1.753, 7.31, 6.232], [1.393, 6.042, 11.618], [6.705, 1.676, 12.186], [3.465, 0.608, 10.976], [9.83, 2.774, 5.93], [2.514, 5.866, 6.055], [5.71, 3.415, 8.403], [0.242, 2.011, 12.595], [0.5, 3.054, 11.377], [7.04, 8.724, 6.229], [6.014, 2.77, 13.122], [3.674, 0.832, 13.682], [8.46, 1.379, 8.411], [5.807, 3.404, 9.982], [10.236, 9.901, 12.244], [4.424, 7.41, 6.975], [8.321, 6.616, 13.817], [5.634, 8.903, 5.425], [6.885, 6.326, 11.067], [9.687, 0.791, 13.017], [9.16, 6.843, 7.768], [8.917, 5.226, 5.717], [3.141, 1.875, 10.042], [7.741, 7.214, 10.02], [3.354, 1.25, 6.906], [6.888, 8.104, 7.751], [9.1, 8.073, 13.747], [7.098, 3.296, 6.134], [4.581, 2.198, 6.395], [8.854, 0.055, 7.561], [0.89, 4.543, 11.989], [5.803, 0.313, 12.129], [1.863, 7.658, 7.852], [7.847, 6.079, 12.34], [5.487, 7.003, 11.611], [4.203, 0.108, 12.366], [8.114, 7.74, 5.482], [9.134, 1.546, 23.561], [6.679, 1.522, 18.216], [8.549, 5.012, 19.876], [6.325, 1.543, 23.611], [9.135, 5.048, 23.558], [7.891, 8.603, 19.952], [1.395, 3.295, 21.799], [3.89, 8.544, 23.562], [2.672, 5.006, 19.876], [1.229, 8.712, 14.078], [1.456, 8.492, 18.358], [10.429, 10.293, 23.187], [5.587, 7.179, 16.556], [4.283, 3.412, 19.322], [3.885, 1.551, 23.557], [7.168, 1.964, 16.063], [7.762, 1.545, 22.088], [5.522, 10.383, 17.869], [3.926, 6.794, 21.602], [0.937, 8.226, 16.328], [9.141, 8.546, 23.561], [7.085, 8.823, 15.901], [3.333, 4.486, 17.324], [3.882, 5.048, 23.562], [6.324, 5.044, 23.612], [3.92, 3.302, 21.602], [3.976, 5.976, 16.131], [5.179, 6.795, 23.188], [6.776, 8.671, 18.054], [2.514, 5.046, 22.086], [9.374, 3.141, 19.528], [9.176, 6.919, 19.444], [4.057, 6.688, 19.554], [6.645, 3.295, 21.798], [10.432, 6.795, 23.183], [2.639, 7.038, 15.083], [8.057, 10.31, 17.934], [7.976, 1.578, 19.936], [8.396, 2.892, 17.765], [9.171, 3.294, 21.604], [1.488, 5.016, 17.895], [1.495, 1.349, 18.231], [7.762, 5.045, 22.087], [4.197, 10.307, 19.447], [9.174, 10.293, 21.604], [1.075, 5.046, 23.609], [0.003, 1.404, 19.788], [9.364, 10.291, 19.498], [1.075, 1.544, 23.615], [6.331, 8.546, 23.613], [6.648, 10.294, 21.795], [5.174, 3.295, 23.185], [4.523, 4.681, 14.794], [8.256, 7.319, 17.755], [6.65, 6.796, 21.801], [5.182, 10.293, 23.186], [1.398, 10.295, 21.799], [3.925, 10.292, 21.604], [2.832, 1.659, 19.754], [9.175, 6.796, 21.601], [0.656, 3.4, 18.6], [2.517, 8.546, 22.088], [2.511, 1.546, 22.088], [5.322, 1.582, 19.796], [0.458, 6.537, 18.612], [1.401, 6.797, 21.793], [10.463, 8.615, 19.751], [10.425, 3.294, 23.188], [2.939, 6.954, 17.841], [7.767, 8.545, 22.089], [1.082, 8.544, 23.61], [5.23, 8.356, 19.357], [5.278, 5.139, 19.474], [4.754, 4.544, 12.706], [9.283, 9.476, 16.078], [1.72, 0.713, 14.766], [4.99, 2.478, 15.38], [2.736, 10.132, 18.084], [9.387, 5.655, 14.512], [5.291, 2.872, 17.664], [0.297, 4.88, 16.252], [6.55, 7.625, 15.648], [2.098, 1.906, 16.489], [1.622, 7.916, 15.213], [9.701, 4.711, 15.501], [9.926, 0.516, 14.564], [0.213, 10.251, 17.83], [2.743, 8.478, 20.013], [8.829, 3.638, 15.515], [8.153, 2.831, 16.385]]}, "structure_after_r2SCAN": {"cell_angstrom": [10.5, 10.5, 29.0], "elements": "Si O Si O O O O O O Si O O Si O O O Si O O O Si O O O Si O O O O O Si O Si Si Si Si Si Si O O O O O Si Si O O O Si O O Si O Si Si O O Si O Si O O O O Si O O O O O Si O O Hf O O O O O O O O Hf Hf O Hf O O Hf O O O O O O O O O Hf Hf Hf Hf Hf Hf Hf O Hf O O O O O Hf Hf Hf Hf O O O Hf O O O Hf O O O Hf O O O O O Hf Hf O O O O Hf O Hf O O O Ca Ca Ca Ca O O O O B O B B O O O O B", "tags": "001010011000010001111111000001010000111000110110110101100110010001101110211221221112112121212112221212111221111211212211222211222212122112121221111111111111111111", "positions_angstrom": [[4.132, 8.754, 6.087], [2.688, 8.373, 5.385], [-0.202, 8.412, 12.967], [7.721, 10.191, 6.448], [6.708, 6.597, 14.544], [3.812, 10.216, 6.695], [1.936, 1.716, 6.205], [4.165, 3.074, 10.4], [3.818, 8.946, 12.422], [5.612, 3.394, 6.799], [0.353, 2.418, 8.295], [10.269, 0.332, 6.801], [8.254, 7.881, 8.622], [9.597, 3.046, 10.438], [8.756, 3.938, 8.057], [3.432, 5.638, 8.505], [9.342, 2.672, 8.889], [1.693, 2.495, 10.537], [2.882, 6.372, 12.083], [6.658, 2.249, 10.626], [3.883, 7.616, 11.559], [6.182, 4.871, 10.509], [8.088, 1.201, 12.524], [1.378, 6.168, 9.988], [0.407, 1.832, 6.757], [3.043, 1.366, 8.475], [9.001, 9.326, 8.605], [4.945, 4.82, 6.376], [0.233, 7.231, 5.706], [0.246, 7.134, 12.06], [9.237, 6.753, 6.145], [3.425, 7.878, 10.024], [8.638, 3.799, 6.43], [2.546, 6.866, 9.13], [3.883, 5.871, 6.95], [1.753, 7.31, 6.232], [1.304, 6.012, 11.595], [6.575, 1.668, 12.199], [3.406, 0.585, 10.987], [9.83, 2.774, 5.93], [2.514, 5.866, 6.055], [5.71, 3.415, 8.403], [0.122, 1.922, 12.567], [0.434, 2.998, 11.396], [7.04, 8.724, 6.229], [5.863, 2.791, 13.073], [3.489, 0.776, 13.714], [8.46, 1.379, 8.411], [5.722, 3.38, 9.985], [10.0, 9.809, 12.187], [4.424, 7.41, 6.975], [8.136, 6.483, 13.787], [5.634, 8.903, 5.425], [6.793, 6.311, 11.012], [9.544, 0.722, 12.988], [9.16, 6.843, 7.768], [8.917, 5.226, 5.717], [3.082, 1.851, 10.055], [7.692, 7.202, 9.994], [3.354, 1.25, 6.906], [6.888, 8.104, 7.751], [8.914, 7.944, 13.729], [7.098, 3.296, 6.134], [4.581, 2.198, 6.395], [8.854, 0.055, 7.561], [0.84, 4.498, 11.959], [5.683, 0.298, 12.201], [1.863, 7.658, 7.852], [7.725, 6.008, 12.279], [5.399, 6.992, 11.574], [4.082, 0.088, 12.408], [8.114, 7.74, 5.482], [8.691, 1.392, 23.478], [6.278, 1.367, 18.132], [8.132, 4.864, 19.771], [5.882, 1.39, 23.528], [8.692, 4.894, 23.476], [7.456, 8.447, 19.85], [0.952, 3.141, 21.716], [3.447, 8.391, 23.479], [2.253, 4.855, 19.789], [1.039, 8.623, 13.991], [1.034, 8.328, 18.288], [9.986, 10.139, 23.105], [5.261, 6.964, 16.437], [3.879, 3.265, 19.235], [3.442, 1.397, 23.474], [6.806, 1.798, 15.956], [7.319, 1.392, 22.005], [5.105, 10.235, 17.772], [3.483, 6.64, 21.519], [0.6, 8.124, 16.215], [8.698, 8.393, 23.478], [6.712, 8.655, 15.787], [2.942, 4.306, 17.261], [3.439, 4.894, 23.48], [5.881, 4.89, 23.529], [3.477, 3.148, 21.519], [3.6, 5.811, 16.102], [4.736, 6.641, 23.105], [6.369, 8.528, 17.957], [2.07, 4.892, 22.003], [8.942, 2.994, 19.456], [8.766, 6.764, 19.354], [3.645, 6.544, 19.497], [6.202, 3.142, 21.715], [9.989, 6.641, 23.1], [2.295, 6.862, 15.008], [7.642, 10.165, 17.838], [7.542, 1.431, 19.844], [8.017, 2.733, 17.666], [8.728, 3.14, 21.521], [1.103, 4.843, 17.864], [1.056, 1.198, 18.2], [7.319, 4.892, 22.004], [3.774, 10.155, 19.361], [8.731, 10.14, 21.521], [0.632, 4.892, 23.526], [-0.436, 1.241, 19.728], [8.936, 10.125, 19.426], [0.632, 1.39, 23.532], [5.888, 8.393, 23.53], [6.205, 10.14, 21.713], [4.731, 3.142, 23.103], [4.166, 4.55, 14.747], [7.894, 7.212, 17.646], [6.207, 6.643, 21.718], [4.739, 10.14, 23.103], [0.955, 10.142, 21.716], [3.482, 10.138, 21.522], [2.411, 1.494, 19.686], [8.732, 6.643, 21.518], [0.242, 3.249, 18.581], [2.074, 8.392, 22.005], [2.068, 1.392, 22.006], [4.899, 1.424, 19.694], [0.039, 6.39, 18.493], [0.958, 6.643, 21.711], [10.044, 8.455, 19.684], [9.982, 3.14, 23.105], [2.543, 6.788, 17.761], [7.323, 8.392, 22.006], [0.638, 8.39, 23.528], [4.809, 8.198, 19.237], [4.857, 4.988, 19.42], [4.741, 4.638, 12.744], [8.902, 9.375, 16.01], [1.548, 0.457, 14.856], [4.651, 2.385, 15.324], [2.318, 9.98, 17.999], [9.173, 5.466, 14.422], [4.941, 2.768, 17.588], [-0.027, 4.643, 16.192], [6.249, 7.424, 15.564], [1.704, 1.793, 16.492], [1.324, 7.786, 15.135], [9.391, 4.509, 15.424], [9.762, 0.388, 14.523], [-0.205, 10.084, 17.767], [2.321, 8.321, 19.92], [8.453, 3.495, 15.423], [7.779, 2.676, 16.292]]}, "run_times": ["melt and quench of 2 cells with the learned potential PET-MAD, 64 runs (162 atoms): 2,116 to 6,489 s each on 4 vCPUs (AMD EPYC, Intel Xeon).", "r²SCAN relaxation, 128 runs (162 atoms): 113 to 1,052 s each on 16 vCPUs (AMD EPYC, Intel Xeon).", "HSE06 single point, 4 runs (162 atoms): 430 to 796 s each on 16 vCPUs (AMD EPYC, Intel Xeon)."]}